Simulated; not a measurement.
{"formula": "Rb2CrO4", "space_group": "Pnma", "property": "Bader charges", "method": {"name": "r²SCAN, with Bader's analysis of the density", "program": "our DFT code", "known_error": "In our tests on over 100 crystals, our DFT code's and VASP's mean charges of an element differed by 0.01 e in the median, and by about 0.3 e at most, in perchlorates, where our DFT code's match a calculation with all the electrons."}, "notes": ["A Bader charge is not an oxidation state: in a salt it's usually smaller, and in an alloy it also counts how the atoms share the space.", "Our own script averages the atoms' charges, and gives any maximum of the density on a bond between two like atoms of a non-metal or metalloid to those atoms.", "The remaining notes are on the crystal's structure and ground state.", "In a chromate or an alkali metal's vanadate, the gap in r²SCAN can be too wide, as four were by 15 to 23% in our tests."], "structure": {"cell": {"a": 8.007, "b": 6.042, "c": 10.714}, "sites": [["Rb", "4c", 0.0161, 0.25, 0.1964], ["Rb", "4c", 0.3327, 0.25, 0.9106], ["Cr", "4c", 0.2666, 0.25, 0.5786], ["O", "4c", 0.2053, 0.25, 0.4319], ["O", "4c", 0.471, 0.25, 0.5863], ["O", "8d", 0.1928, 0.0279, 0.6476]], "relaxed_in": "r²SCAN", "starting_structure": "a measured one from the Crystallography Open Database"}, "values": {"mean_charges_e": {"Rb": 0.89, "Cr": 2.15, "O": -0.98}, "mean_basin_volumes_Å3": {"Rb": 25.3, "Cr": 7.1, "O": 18.0}}, "ground_state": {"method": "r²SCAN", "program": "our DFT code", "energy_above_hull_meV_per_atom": 0, "magnetic_order": "none"}, "run_times": {"this_property": ["Our DFT code, r²SCAN single point with Bader charges (28 atoms, 72 k-points): 16 s on 16 vCPUs (AMD EPYC)."]}}